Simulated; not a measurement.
{"formula": "InNbO4", "space_group": "P2/c", "property": "core-level shift in X-ray photoemission", "of": {"line": "In 3d", "reference": "indium, in space group 139"}, "method": {"name": "r²SCAN without spin–orbit coupling, with a core electron taken out of one atom in a supercell of 48 atoms, and the valence electrons relaxed (ΔSCF). Our own script subtracts the reference crystal's result", "program": "VASP 6.6.1, with our DFT code and pydefect 0.10.1 for a charged supercell's images", "known_error": "In our tests on 16 lines of oxides with a gap, 11 shifts were 0.4 to 1.5 eV above the measured ones, by 1.1 on average, and the others, which were Ti's and those of the narrow-gap Bi₂O₂Se, were up to 0.8 below them."}, "notes": ["The hole leaves the supercell charged. The screening part includes a correction of +0.52 eV for its periodic images, with the electrons' permittivity of 4.6 to 5.1 that our DFT code gives in r²SCAN.", "Counted from the valence band's top, as the known error's measurements of such crystals are too, a shift tells as much of that top as of the atom's charge. Counted from the Fermi level, as most spectra are, the line would lie higher by up to that top's real distance from the conduction band. The top is r²SCAN's, whose error differs between kinds of state, so a small shift between two crystals with unlike tops may be the functional's.", "A positive shift is a higher binding energy than the reference's. The initial-state part is from the level's depth in the ground state, and the screening part is positive where the hole is screened less well than in the reference. Satellites, vibrations and surfaces are left out.", "The level's depth is from the crystal's own cell, and the screening part from two runs of the supercell with the same settings, with the hole and without. There the hole's atom is a species of its own, and the others may have softer PAW files.", "The reference was calculated at its measured structure.", "The remaining notes are on the crystal's structure and ground state.", "In a wide-gap oxide of Ti, V, Nb, Ta, Mo or W, the gap in r²SCAN is typically 0 to 15% below the measured edge of absorption, by our tests."], "values": {"binding_energy_from_the_valence_band_top_eV": 442.35, "binding_energy_shift_eV": -1.55, "initial_state_part_eV": -3.15, "screening_part_eV": 1.6, "counted_from": "the valence band's top", "reference_counted_from": "the Fermi level"}, "structure": {"cell": {"a": 4.858, "b": 5.798, "c": 5.153, "beta": 91.02}, "sites": [["In", "2e", 0, 0.1811, 0.25], ["Nb", "2f", 0.5, 0.6782, 0.25], ["O", "4g", 0.2403, 0.1188, 0.5985], ["O", "4g", 0.2851, 0.3974, 0.0615]], "relaxed_in": "r²SCAN", "starting_structure": "a measured one from the Crystallography Open Database"}, "ground_state": {"method": "r²SCAN", "program": "our DFT code", "energy_above_hull_meV_per_atom": 0, "magnetic_order": "none"}, "run_times": {"this_property": ["Our DFT code, r²SCAN DFPT permittivity and Born charges with their ground state (12 atoms, 72 k-points, further k-points of its own for the field's response): 17 s on 4 vCPUs (Intel Xeon 6975P-C).", "pydefect, image-charge correction: 1 s on 4 vCPUs (Intel Xeon).", "Its runs, timed or not, include those on its reference."]}}